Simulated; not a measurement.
{"formula": "MgHgSe2", "space_group": "R3m", "property": "surface energy and band edges", "of": {"face": "(1 0 -1 4)", "terminations": ["half a plane of MgHg, with Se at 1.48 Å beneath it as cut", "half a plane of MgHg, with Se at 1.45 Å beneath it as cut"]}, "method": {"name": "r²SCAN+rVV10 on a slab, with HSE06 for the band edges that are marked so", "program": "dft", "known_error": "In our tests on ten faces, ionisation energies were on average 0.4 eV off in HSE06 and 0.8 in r²SCAN, and up to 1.1 and 1.7 too low (MgO), and seven faces' affinities 0.3 and 0.4 eV off on average, and up to 0.9 and 1.2; the surface energy is untested."}, "notes": ["The cut leaves half of one plane on each side, and a face that ends in a whole plane can have very different values.", "The cut breaks 5.5 Hg–Se (2.65 to 2.66 Å) and 5.5 Mg–Se (2.57 to 2.58 Å) bonds per nm², for the two new faces together.", "The slab's two sides differ, so its energy and stress are their means, and any pair of numbers is in the order of the terminations.", "The slab is bare and stoichiometric. A learned potential (PET-OMat) chose its cut and starting positions, from which r²SCAN+rVV10 relaxed it, with its middle held. A reconstruction may have been missed.", "The values leave out spin–orbit coupling.", "The remaining notes are on the crystal's structure and ground state.", "Without spin–orbit coupling, a narrow gap in r²SCAN+rVV10 of a compound of Sb, Te, Hg or Tl can be too wide as well as too narrow."], "caution": "Some of these results are doubtful; see the notes after them.", "structure": {"cell": {"a": 4.284, "c": 20.745}, "sites": [["Mg", "3a", 0, 0, 0], ["Hg", "3a", 0, 0, 0.4967], ["Se", "3a", 0, 0, 0.3684], ["Se", "3a", 0, 0, 0.876]], "relaxed_in": "r²SCAN+rVV10", "starting_structure": "a calculated one from the Alexandria database", "slab": {"atoms": 56, "thickness_A": 21.1, "surface_cell": {"a": 8.5, "b": 8.57, "gamma": 90.0}}}, "values": {"mean_surface_energy_J_per_m2": 0.52, "ionisation_energy_eV": [6.17, 6.22], "electron_affinity_eV": [5.54, 5.59], "ionisation_energy_hse06_eV": [6.45, 6.49], "electron_affinity_hse06_eV": [5.34, 5.37], "mean_tensile_surface_stress_averaged_over_directions_N_per_m": -0.2, "outer_atoms_move_out_from_slab_middle_A": [{"Mg": -2.54, "Hg": -1.13}, {"Mg": -2.55, "Hg": -1.14}]}, "ground_state": {"method": "r²SCAN+rVV10", "program": "dft", "energy_above_hull_meV_per_atom": 36, "magnetic_order": "none"}, "notes_on_the_results": {"notes": ["Relaxing forms new Mg–Se bonds of 2.72 Å in place of severed ones.", "It moves Mg atoms by up to 2.6 Å, so the values are of a face that has rearranged, and may no longer end as it was cut."]}, "run_times": {"this_property": ["The learned potential PET-OMat, first guess at the structure, which DFT may not use (4 atoms): 9 s on 4 vCPUs (AMD EPYC).", "The learned potential PET-OMat, screening and relaxations of candidate slabs, 3 runs (at most 128 atoms): from 29 s (1 face) to 3.5 min (12 faces) on 16 vCPUs (AMD EPYC), summing to 5.5 min.", "r²SCAN+rVV10 relaxation in a fixed cell, 8 runs (cell with vacuum): from 45 s (40 atoms, 9 k-points, 5 steps) to 2.5 min (56 atoms, 9 k-points, 8 steps) on 16 vCPUs (AMD EPYC), summing to 10 min.", "r²SCAN+rVV10 single point, 15 runs (cell with vacuum): from 18 s (28 atoms, 8 k-points) to 2.6 min (40 atoms, 21 k-points) on 16 vCPUs, summing to 15 min.", "r²SCAN+rVV10 single point, 3 runs: from 12 s (4 atoms, 256 k-points) to 44 s (8 atoms, 192 k-points) on 4 vCPUs (AMD EPYC), summing to 82 s.", "r²SCAN+rVV10 single point with band energies, 4 runs (cell with vacuum): from 88 s (40 atoms, 16 k-points, bands at 20 k-points) to 3.2 min (56 atoms, 16 k-points, bands at 20 k-points) on 16 vCPUs (AMD EPYC), summing to 8.3 min.", "r²SCAN+rVV10 single point with band energies (4 atoms, 196 k-points, bands at 1 k-point): 9 s on 4 vCPUs (AMD EPYC).", "HSE06 single point with band energies (4 atoms, 196 k-points, bands at 1 k-point): 22 s on 16 vCPUs (AMD EPYC).", "HSE06 single point, 4 runs (cell with vacuum): from 13 min (28 atoms, 9 k-points) to 44 min (40 atoms, 4 k-points) on 16 vCPUs (AMD EPYC), summing to 98 min.", "Together these used 37 vCPU-hours.", "These runs were for 4 cuts of its faces together."]}}